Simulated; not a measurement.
{"formula": "CaZn2Sn2", "space_group": "P2_1/m", "property": "Mössbauer parameters", "of": {"nucleus": "119Sn"}, "method": {"name": "r²SCAN", "program": "dft", "known_error": "In our tests its isomer shifts missed 27 measured ones by 0.12 mm/s on average, and its splittings were typically a quarter off, and too large for tin(II)."}, "notes": ["The parameters are for atoms at rest. Velocities are for the γ ray of 23.87 keV. The splitting has the sign of eQVzz, for the excited level's tabulated quadrupole moment Q of −132 mb (Stone, IAEA, INDC(NDS)-0833, 2021). A site's number counts its element's sites in the structure's order.", "The isomer shift is against CaSnO₃ or SnO₂, from the density at the nucleus by a straight line that is fitted to the measured shifts of 27 sites. How well it ranks similar crystals hasn't been tested.", "Spin–orbit coupling is left out, which can move the gradients at and beside Sn. In our tests it moved some heavy elements' by next to nothing, and Bi's in Bi₂Se₃ by over half.", "The remaining notes are on the crystal's structure and ground state.", "r²SCAN puts grey tin, the reference for Sn, about 0.1 eV per atom too far below white tin, the metal (against the real difference in Mehl et al., arXiv:2010.07168). So a metal's formation energy can be about 0.1 eV too high for each Sn atom, as our fit to measured intermetallics also finds, with a wide scatter. That changes its energy above the hull only where elemental Sn is a competing phase."], "structure": {"cell": {"a": 4.643, "b": 4.444, "c": 11.259, "beta": 90.96}, "sites": [["Ca", "2e", 0.2125, 0.25, 0.2478], ["Zn", "2e", 0.2495, 0.25, 0.64], ["Zn", "2e", 0.8099, 0.25, 0.9973], ["Sn", "2e", 0.3099, 0.25, 0.8683], ["Sn", "2e", 0.7462, 0.25, 0.5043]], "relaxed_in": "r²SCAN", "starting_structure": "a guess, made by putting other elements into another crystal's structure, and relaxing or resizing it with learned potentials"}, "values": {"sites": {"Sn1": {"isomer_shift_mm_per_s": 1.78, "quadrupole_splitting_mm_per_s": 0.27, "Vzz_1e21_V_per_m2": -3.25, "asymmetry": 0.3, "Vzz_axis": "at 36° to its shortest bond (to Zn)"}, "Sn2": {"isomer_shift_mm_per_s": 2.25, "quadrupole_splitting_mm_per_s": 1.25, "Vzz_1e21_V_per_m2": -14.9, "asymmetry": 0.26, "Vzz_axis": "along c"}}, "mean_isomer_shift_mm_per_s": 2.01}, "ground_state": {"method": "r²SCAN", "program": "dft", "energy_above_hull_meV_per_atom": 54, "magnetic_order": "none"}, "notes_on_the_results": {"notes": ["By Löwdin's projections, Sn1's valence shell holds 1.61 s and 3.82 p electrons, of which the p orbital along the axis of Vzz holds 1.29 electrons, and the two across it 1.27 each on average; Sn2's valence shell holds 1.63 s and 3.22 p electrons, of which the p orbital along the axis of Vzz holds 1.30 electrons, and the two across it 0.96 each on average. These counts move charge from anions to cations, so they compare only between sites with like neighbours, and to about 0.03 electron. In our tests such counts followed large changes of a gradient, but not always those of about 10%. In a few test crystals an s electron was worth about +3.6 mm/s of shift, and a p electron −0.4."]}, "run_times": {"this_property": ["r²SCAN single point with electric field gradients, 2 runs (10 atoms): 23 s (784 k-points) and 43 s (1,690 k-points) on 16 vCPUs (AMD EPYC).", "r²SCAN single point (10 atoms, 384 k-points): 17 s on 16 vCPUs (AMD EPYC).", "Together these used 22 vCPU-minutes."]}}